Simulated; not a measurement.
{"formula": "ErCu(TeO3)2Br", "space_group": "P2_1/c", "property": "magnetic ordering temperature, exchange couplings and magnons", "method": {"name": "r²SCAN+U (U = 3 eV on Cu) fit to collinear orders' energies, with a classical Monte Carlo", "program": "Our DFT code and UppASD 6.0.2", "known_error": "Our tests had too few crystals with such spins to give its error."}, "notes": ["These values belong to the calculated collinear order, which may well not be the real one, and another order would have others.", "The couplings are from the energies of collinear orders, with the relaxed crystal held. 21 runs were made, in cells of up to 88 atoms. The k-meshes have 8 to 20 points.", "Without a U, this fit gave KCuF₃ five times its measured temperature, so with spins on Cu its temperatures may be far too high.", "The Curie–Weiss temperature is much rougher than an ordering temperature, and can have the wrong sign where couplings compete.", "A coupling's neighbours are the number of such pairs that an atom of its first site has, on average.", "With the same couplings, quantum spins S would have mean-field and Curie–Weiss temperatures (S + 1)/S times as large as these classical ones.", "With a U the couplings and magnons may still be too strong. Classical spins order too low, which can hide that in the temperature.", "The values leave out spin–orbit coupling.", "The remaining notes are on the crystal's structure and ground state.", "Er is calculated as trivalent, with its 4f electrons held in the core, so their moment and levels are left out. Its PAW file is pslibrary's, regenerated with an added f projector that was set by agreement with VASP.", "In our tests on ten oxides and oxychlorides of divalent Cu, the gap in r²SCAN with a U missed measured ones by 0.4 eV on average, and was from 1.0 too narrow to 0.4 too wide.", "The ground state leaves out spin–orbit coupling, which may narrow its gap.", "r²SCAN+U can choose the wrong magnetic order, or give one to a crystal that really has none."], "caution": "Some of these results are doubtful; see the notes after them.", "values": {"neel_temperature_without_4f_moments_K": 2.9, "mean_field_temperature_without_4f_moments_K": 15, "curie_weiss_temperature_without_4f_moments_K": -15, "model_keeps_the_order": null, "magnon_bandwidth_meV": null, "mean_spins_with_what_they_induce_μB": {"Cu": 1.0}, "chief_couplings": [{"pair": "Cu–Cu", "distance_Å": 4.68, "neighbours": 2, "spins": "opposed", "J_meV": -0.08}, {"pair": "Cu–Cu", "distance_Å": 5.38, "neighbours": 2, "spins": "opposed", "J_meV": -1.84}, {"pair": "Cu–Cu", "distance_Å": 6.65, "neighbours": 2, "spins": "parallel", "J_meV": 0.01}, {"pair": "Cu–Cu", "distance_Å": 7.97, "neighbours": 2, "spins": "half opposed", "J_meV": 0.02}, {"pair": "Cu–Cu", "distance_Å": 7.97, "neighbours": 2, "spins": "half opposed", "J_meV": 0.01}, {"pair": "Cu–Cu", "distance_Å": 8.06, "neighbours": 1, "spins": "half opposed", "J_meV": -0.01}, {"pair": "Cu–Cu", "distance_Å": 8.47, "neighbours": 1, "spins": "half opposed", "J_meV": 0.0}, {"pair": "Cu–Cu", "distance_Å": 9.01, "neighbours": 1, "spins": "half opposed", "J_meV": -0.03}, {"pair": "Cu–Cu", "distance_Å": 9.12, "neighbours": 1, "spins": "half opposed", "J_meV": -0.02}, {"pair": "Cu–Cu", "distance_Å": 9.38, "neighbours": 1, "spins": "half opposed", "J_meV": -0.01}]}, "structure": {"cell": {"a": 5.381, "b": 14.883, "c": 9.304, "beta": 97.63}, "sites": [["Er", "4e", 0.247, 0.0878, 0.4817], ["Cu", "4e", 0.2362, 0.2316, 0.1969], ["Te", "4e", 0.2528, 0.6425, 0.7731], ["Te", "4e", 0.2624, 0.5975, 0.279], ["Br", "4e", 0.2403, 0.103, 0.9599], ["O", "4e", 0.0045, 0.1708, 0.6149], ["O", "4e", 0.0184, 0.6836, 0.2012], ["O", "4e", 0.122, 0.5208, 0.1305], ["O", "4e", 0.3816, 0.5394, 0.8747], ["O", "4e", 0.4735, 0.1458, 0.3116], ["O", "4e", 0.4912, 0.208, 0.6109]], "relaxed_in": "r²SCAN+U (U = 3 eV on Cu)", "starting_structure": "a measured one from the Crystallography Open Database"}, "ground_state": {"method": "r²SCAN+U", "program": "our DFT code", "energy_above_hull_meV_per_atom": 0, "magnetic_order_without_4f_moments": "antiferromagnetic"}, "notes_on_the_results": {"notes": ["They are fitted to E = −Σ J e·e over pairs of unit vectors, so a positive J favours parallel spins. There are 11 couplings, out to 9.4 Å, which take in those of longer bonds. Of the couplings, 1 is too small to tell from none, and taken as none. The fit has no separate term for one bond within that reach, at 7.59 Å, so its coupling is either missing or taken in by others. The fit misses the energies by 0.00 meV per spin, where those energies span 3.8 meV per spin. The 4f spins of Er are left out, since those electrons are held in the core. So these results are for the other spins alone. In the real crystal the 4f spins couple to those, which can change the order, its temperature and its magnons, most where the other spins' own couplings are weak.", "All of one atom's couplings add up to: Cu +3.86 meV. In such a sum each counts as positive where it favours this order. In the model, parallel spins lie 3.8 meV per spin above this order, with the structure held.", "Cooled in UppASD, the model ends in a spiral or canted state, under 0.01 meV per spin below this order. That gain is 0.1% of the cooled state's energy. In that state the Cu–Cu pairs at 7.97 Å that are opposed in this order have a mean cosine of 0.00, and the Cu–Cu pairs at 7.97 Å that are parallel in this order have a mean cosine of 0.00. The gain is under twice what the fit misses its own energies by, so it doesn't show which state is really lower.", "In a classical Monte Carlo (UppASD) the cooled state orders at 2.9 K, against 15 K in mean field. That state isn't the collinear order that was calculated, but is nearly level with it and has no net moment either, so its temperatures are taken for the crystal's. In one direction its order has next to no stiffness, since its layers or chains are hardly coupled or since couplings cancel, and a lone layer or chain of such spins never quite orders. So the Monte Carlo's figure is only an estimate: the temperature at which the order spreads across the finite sample that was simulated, or across one of its layers. Whether and where the real crystal orders would depend on its anisotropy and on quantum fluctuations, which are left out."]}, "run_times": {"this_property": ["Our DFT code, r²SCAN+U single point, 21 runs (spin-polarised): from 28 s (44 atoms, 20 k-points) to 4.2 min (88 atoms, 12 k-points) on 16 vCPUs (Intel Xeon), summing to 40 min.", "UppASD, classical Heisenberg Monte Carlo temperature scan with the model's ground state (8 spins and 60 couplings per cell, supercells of some thousands of spins): 4.0 min on 16 vCPUs (AMD EPYC).", "Together these used 12 vCPU-hours."]}}